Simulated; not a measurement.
{"formula": "Ag3In(IO3)6", "space_group": "P-1", "property": "electric field gradients and quadrupole couplings", "method": {"name": "r²SCAN", "program": "dft", "known_error": "In our tests on 74 crystals, 83 quadrupole couplings of various elements lay typically 10% from the measured ones, and within 25% four times in five, though small ones can be far off."}, "notes": ["The gradients are for atoms at rest. Vzz is the tensor's principal value of largest size. A coupling is the size of eQVzz/h, for the isotope's tabulated quadrupole moment Q (Stone, IAEA, INDC(NDS)-0833, 2021). A site's number counts its element's sites in the structure's order.", "Spin–orbit coupling is left out, which can move the gradients at and beside In and I. In our tests it moved some heavy elements' by next to nothing, and Bi's in Bi₂Se₃ by over half.", "The remaining notes are on the crystal's structure and ground state.", "r²SCAN puts Cu's and Ag's filled d levels too high, so such a compound's gap is typically 0.8 to 1.5 eV too narrow, and can close.", "With spin–orbit coupling a gap in r²SCAN is usually too narrow, so it needn't be nearer the real one than the gap without."], "caution": "Some of these results are doubtful; see the notes after them.", "structure": {"cell": {"a": 8.087, "b": 10.443, "c": 11.128, "alpha": 74.99, "beta": 89.75, "gamma": 75.46}, "sites": [["Ag", "1a", 0, 0, 0], ["Ag", "1f", 0.5, 0, 0.5], ["Ag", "2i", 0.0732, 0.6112, 0.0926], ["Ag", "2i", 0.3851, 0.4003, 0.3754], ["In", "1b", 0, 0, 0.5], ["In", "1d", 0.5, 0, 0], ["I", "2i", 0.04, 0.6173, 0.6028], ["I", "2i", 0.1718, 0.2002, 0.1621], ["I", "2i", 0.2337, 0.807, 0.281], ["I", "2i", 0.2662, 0.196, 0.6888], ["I", "2i", 0.3246, 0.8112, 0.7521], ["I", "2i", 0.472, 0.3799, 0.9196], ["O", "2i", 0.0443, 0.785, 0.8945], ["O", "2i", 0.0453, 0.8231, 0.1826], ["O", "2i", 0.0397, 0.1969, 0.4234], ["O", "2i", 0.0541, 0.4186, 0.2469], ["O", "2i", 0.1418, 0.3931, 0.4895], ["O", "2i", 0.1431, 0.9549, 0.3442], ["O", "2i", 0.2128, 0.6673, 0.4099], ["O", "2i", 0.2064, 0.3393, 0.0362], ["O", "2i", 0.2363, 0.9553, 0.6088], ["O", "2i", 0.2709, 0.0541, 0.0958], ["O", "2i", 0.2746, 0.3376, 0.7512], ["O", "2i", 0.3142, 0.6687, 0.6896], ["O", "2i", 0.3472, 0.0486, 0.8266], ["O", "2i", 0.3592, 0.5897, 0.1857], ["O", "2i", 0.4218, 0.618, 0.9341], ["O", "2i", 0.4422, 0.8074, 0.0421], ["O", "2i", 0.4586, 0.1819, 0.6025], ["O", "2i", 0.4556, 0.1924, 0.285]], "relaxed_in": "r²SCAN", "starting_structure": "a measured one from the Crystallography Open Database"}, "values": {"sites": {"Ag1": {"Vzz_1e21_V_per_m2": -10.8, "asymmetry": 0.94}, "Ag2": {"Vzz_1e21_V_per_m2": 9.62, "asymmetry": 0.56}, "Ag3": {"Vzz_1e21_V_per_m2": 7.64, "asymmetry": 0.59}, "Ag4": {"Vzz_1e21_V_per_m2": 8.31, "asymmetry": 0.63}, "In1": {"Vzz_1e21_V_per_m2": 2.97, "asymmetry": 0.73, "isotope": "115In", "quadrupole_coupling_size_MHz": 55.4, "highest_NQR_line_MHz": 8.82}, "In2": {"Vzz_1e21_V_per_m2": -2.53, "asymmetry": 0.87, "isotope": "115In", "quadrupole_coupling_size_MHz": 47.2, "highest_NQR_line_MHz": 7.37}, "I1": {"Vzz_1e21_V_per_m2": -52.4, "asymmetry": 0.18, "Vzz_axis": "at 58° to its shortest bond (to O)", "isotope": "127I", "quadrupole_coupling_size_MHz": 871, "highest_NQR_line_MHz": 260}, "I2": {"Vzz_1e21_V_per_m2": -53.5, "asymmetry": 0.33, "Vzz_axis": "at 53° to its shortest bond (to O)", "isotope": "127I", "quadrupole_coupling_size_MHz": 890, "highest_NQR_line_MHz": 262}, "I3": {"Vzz_1e21_V_per_m2": -56.4, "asymmetry": 0.28, "Vzz_axis": "at 56° to its shortest bond (to O)", "isotope": "127I", "quadrupole_coupling_size_MHz": 939, "highest_NQR_line_MHz": 278}, "I4": {"Vzz_1e21_V_per_m2": -57.2, "asymmetry": 0.3, "Vzz_axis": "at 57° to its shortest bond (to O)", "isotope": "127I", "quadrupole_coupling_size_MHz": 952, "highest_NQR_line_MHz": 280}, "I5": {"Vzz_1e21_V_per_m2": -53.9, "asymmetry": 0.37, "Vzz_axis": "at 51° to its shortest bond (to O)", "isotope": "127I", "quadrupole_coupling_size_MHz": 897, "highest_NQR_line_MHz": 262}, "I6": {"Vzz_1e21_V_per_m2": -54.4, "asymmetry": 0.27, "Vzz_axis": "at 57° to its shortest bond (to O)", "isotope": "127I", "quadrupole_coupling_size_MHz": 905, "highest_NQR_line_MHz": 268}, "O1": {"Vzz_1e21_V_per_m2": 13.1, "asymmetry": 0.15, "isotope": "17O", "quadrupole_coupling_size_MHz": 8.09, "highest_NQR_line_MHz": 2.42}, "O2": {"Vzz_1e21_V_per_m2": 13.4, "asymmetry": 0.29, "isotope": "17O", "quadrupole_coupling_size_MHz": 8.3, "highest_NQR_line_MHz": 2.45}, "O3": {"Vzz_1e21_V_per_m2": 15.5, "asymmetry": 0.12, "isotope": "17O", "quadrupole_coupling_size_MHz": 9.62, "highest_NQR_line_MHz": 2.88}, "O4": {"Vzz_1e21_V_per_m2": 13.4, "asymmetry": 0.35, "isotope": "17O", "quadrupole_coupling_size_MHz": 8.32, "highest_NQR_line_MHz": 2.44}, "O5": {"Vzz_1e21_V_per_m2": 13.4, "asymmetry": 0.35, "isotope": "17O", "quadrupole_coupling_size_MHz": 8.3, "highest_NQR_line_MHz": 2.43}, "O6": {"Vzz_1e21_V_per_m2": 14.2, "asymmetry": 0.28, "isotope": "17O", "quadrupole_coupling_size_MHz": 8.8, "highest_NQR_line_MHz": 2.6}, "O7": {"Vzz_1e21_V_per_m2": 14.8, "asymmetry": 0.12, "isotope": "17O", "quadrupole_coupling_size_MHz": 9.18, "highest_NQR_line_MHz": 2.75}, "O8": {"Vzz_1e21_V_per_m2": 14.5, "asymmetry": 0.28, "isotope": "17O", "quadrupole_coupling_size_MHz": 8.96, "highest_NQR_line_MHz": 2.65}, "O9": {"Vzz_1e21_V_per_m2": 11.8, "asymmetry": 0.53, "isotope": "17O", "quadrupole_coupling_size_MHz": 7.32, "highest_NQR_line_MHz": 2.09}, "O10": {"Vzz_1e21_V_per_m2": 13.2, "asymmetry": 0.39, "isotope": "17O", "quadrupole_coupling_size_MHz": 8.17, "highest_NQR_line_MHz": 2.38}, "O11": {"Vzz_1e21_V_per_m2": 14.9, "asymmetry": 0.08, "isotope": "17O", "quadrupole_coupling_size_MHz": 9.22, "highest_NQR_line_MHz": 2.76}, "O12": {"Vzz_1e21_V_per_m2": 14.9, "asymmetry": 0.37, "isotope": "17O", "quadrupole_coupling_size_MHz": 9.22, "highest_NQR_line_MHz": 2.7}, "O13": {"Vzz_1e21_V_per_m2": 13.9, "asymmetry": 0.3, "isotope": "17O", "quadrupole_coupling_size_MHz": 8.63, "highest_NQR_line_MHz": 2.55}, "O14": {"Vzz_1e21_V_per_m2": 13.4, "asymmetry": 0.14, "isotope": "17O", "quadrupole_coupling_size_MHz": 8.32, "highest_NQR_line_MHz": 2.49}, "O15": {"Vzz_1e21_V_per_m2": 13.8, "asymmetry": 0.32, "isotope": "17O", "quadrupole_coupling_size_MHz": 8.56, "highest_NQR_line_MHz": 2.52}, "O16": {"Vzz_1e21_V_per_m2": 15.2, "asymmetry": 0.16, "isotope": "17O", "quadrupole_coupling_size_MHz": 9.4, "highest_NQR_line_MHz": 2.81}, "O17": {"Vzz_1e21_V_per_m2": 13.9, "asymmetry": 0.21, "isotope": "17O", "quadrupole_coupling_size_MHz": 8.59, "highest_NQR_line_MHz": 2.55}, "O18": {"Vzz_1e21_V_per_m2": 14.1, "asymmetry": 0.1, "isotope": "17O", "quadrupole_coupling_size_MHz": 8.74, "highest_NQR_line_MHz": 2.62}}}, "ground_state": {"method": "r²SCAN", "program": "dft", "energy_above_hull_meV_per_atom": 5, "magnetic_order": "none"}, "notes_on_the_results": {"notes": ["By Löwdin's projections, I3's p orbital along the axis of Vzz holds 1.17 electrons, and the two across it 0.84 each on average; I4's p orbital along the axis of Vzz holds 1.18 electrons, and the two across it 0.84 each on average; I6's p orbital along the axis of Vzz holds 1.11 electrons, and the two across it 0.84 each on average. These counts move charge from anions to cations, so they compare only between sites with like neighbours, and to about 0.03 electron. In our tests such counts followed large changes of a gradient, but not always those of about 10%.", "Where the asymmetry is near 1, Vzz's sign and axis say little.", "The remaining notes are on the crystal's structure and ground state.", "The ground state's band edges weren't searched for again with spin–orbit coupling, so its gap with that may be too wide."]}, "run_times": {"this_property": ["r²SCAN single point with electric field gradients (56 atoms, 60 k-points): 98 s on 16 vCPUs (Intel Xeon).", "r²SCAN single point (56 atoms, 60 k-points): 3.7 min on 16 vCPUs (Intel Xeon).", "Together these used 85 vCPU-minutes."]}}